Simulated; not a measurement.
{"formula": "Y4Te3Se2S2", "space_group": "C2/m", "property": "phonon spectrum", "method": {"name": "harmonic phonons by finite displacements in r²SCAN+rVV10", "program": "Our DFT code for the forces and phonopy 4.13 for the interpolation, with our own scripts for the force constants and sums", "known_error": "In our tests of r²SCAN, 11 of 136 crystals with a measured structure had an imaginary mode, and in 7 crystals whose lowest mode was at 20i to 73i cm⁻¹, VASP's lay within 9 cm⁻¹ of it."}, "notes": ["The force constants are from frozen waves at 6 distinct wavevectors, on a superlattice that is at least 13 Å across.", "The LO–TO splitting is from Born charges and ε∞ found by perturbation theory in our DFT code with r²SCAN.", "The optical frequencies at Γ are without the shift of the longitudinal modes.", "The zone's boundary is listed only where a wave doubles the cell.", "The dispersion's lines are in the reciprocal axes of the conventional cell, and run from Γ up to the wave that doubles the primitive cell. A point with * is interpolated, which is least sure for the lowest branches, and can make a real mode imaginary. At ζ = 0 the longitudinal modes have their shift for that direction.", "A negative frequency is an imaginary one.", "Wavevectors q are in the reciprocal axes of the conventional cell. After ≡ comes the shortest equivalent one.", "The values leave out spin–orbit coupling.", "The remaining notes are on the crystal's structure and ground state.", "The gap in r²SCAN+rVV10 is typically 20 to 30% too narrow, by our tests."], "caution": "Some of these results are doubtful; see the notes after them.", "structure": {"cell": {"a": 6.864, "b": 13.905, "c": 6.795, "beta": 104.4}, "sites": [["Y", "8j", 0.2355, 0.3406, 0.7526], ["Te", "2a", 0, 0, 0], ["Te", "4i", 0.3761, 0, 0.6346], ["Se", "4h", 0, 0.2037, 0.5], ["S", "4g", 0, 0.2817, 0]], "relaxed_in": "r²SCAN+rVV10", "starting_structure": "a calculated one, made by putting other elements into a structure from the Materials Project or the Crystallography Open Database and relaxing it with the learned potential PET-OMat"}, "values": {"has_imaginary_modes": true, "most_imaginary_frequency_cm-1": -8, "most_imaginary_at": "q = (1/2, 1/2, 1/2)", "highest_frequency_cm-1": 316, "optical_frequencies_at_gamma_cm-1": [8, 63, 65, 67, 82, 90, 93, 93, 95, 97, 104, 116, 133, 139, 140, 164, 165, 166, 176, 185, 195, 197, 200, 210, 217, 218, 230, 242, 287, 310], "highest_longitudinal_frequency_at_gamma_cm-1": 316, "frequencies_at_zone_boundary_cm-1": {"q = (1/2, 1/2, 1/2)": [-8, 42, 50, 60, 63, 66, 69, 79, 82, 89, 90, 93, 94, 104, 117, 137, 138, 138, 163, 168, 177, 178, 192, 193, 195, 199, 210, 225, 234, 237, 242, 298, 304], "q = (1, 0, 0) ≡ (0, 1, 0)": [7, 32, 47, 59, 60, 61, 69, 77, 84, 88, 91, 97, 105, 108, 113, 114, 136, 147, 163, 167, 171, 176, 186, 190, 199, 204, 215, 217, 218, 242, 269, 289, 309], "q = (1/2, 1/2, 0)": [16, 49, 55, 56, 60, 68, 75, 77, 80, 80, 97, 101, 114, 115, 124, 135, 137, 139, 141, 147, 177, 186, 191, 192, 193, 195, 197, 225, 227, 246, 258, 300, 303], "q = (1, 0, 1/2) ≡ (0, 1, 1/2)": [19, 47, 58, 61, 68, 70, 72, 74, 83, 87, 87, 94, 112, 122, 124, 126, 129, 143, 148, 150, 176, 190, 191, 191, 197, 201, 209, 214, 215, 239, 241, 300, 311], "q = (0, 0, 1/2)": [19, 42, 46, 59, 60, 66, 71, 71, 92, 98, 102, 104, 105, 109, 117, 136, 136, 137, 141, 144, 178, 182, 188, 190, 196, 201, 216, 225, 227, 238, 238, 309, 315]}, "dispersion_cm-1": {"(ζ, 0, 0)": {"ζ = 0": [0, 0, 0, 16, 63, 67, 68, 82, 93, 93, 95, 96, 97, 104, 116, 133, 139, 140, 164, 166, 172, 176, 188, 195, 197, 200, 210, 218, 230, 243, 262, 295, 310], "ζ = 1/2*": [17, 48, 57, 59, 62, 65, 69, 77, 79, 88, 96, 101, 106, 116, 130, 131, 135, 140, 143, 147, 177, 186, 189, 192, 194, 195, 197, 224, 228, 246, 258, 300, 303], "ζ = 1": [7, 32, 47, 59, 60, 61, 69, 77, 84, 88, 91, 97, 105, 108, 113, 114, 136, 147, 163, 167, 171, 176, 186, 190, 199, 204, 215, 217, 218, 242, 269, 289, 309]}, "(0, ζ, 0)": {"ζ = 0": [0, 0, 0, 8, 63, 65, 67, 82, 90, 93, 94, 97, 100, 104, 116, 133, 140, 145, 164, 165, 171, 176, 185, 195, 200, 204, 210, 217, 218, 243, 268, 287, 310], "ζ = 1/2*": [7, 19, 32, 50, 58, 62, 65, 80, 83, 91, 91, 101, 104, 106, 114, 127, 135, 146, 163, 166, 171, 176, 185, 192, 199, 204, 213, 217, 218, 242, 269, 288, 309], "ζ = 1": [7, 32, 47, 59, 60, 61, 69, 77, 84, 88, 91, 97, 105, 108, 113, 114, 136, 147, 163, 167, 171, 176, 186, 190, 199, 204, 215, 217, 218, 242, 269, 289, 309]}, "(0, 0, ζ)": {"ζ = 0": [0, 0, 0, 14, 63, 67, 68, 83, 93, 93, 95, 97, 98, 104, 116, 133, 139, 140, 164, 165, 166, 176, 195, 197, 200, 210, 214, 218, 225, 230, 243, 310, 311], "ζ = 1/4*": [17, 26, 31, 45, 62, 65, 76, 81, 82, 92, 98, 101, 103, 111, 111, 129, 137, 140, 157, 160, 171, 177, 193, 193, 201, 202, 217, 221, 226, 232, 242, 309, 313], "ζ = 1/2": [19, 42, 46, 59, 60, 66, 71, 71, 92, 98, 102, 104, 105, 109, 117, 136, 136, 137, 141, 144, 178, 182, 188, 190, 196, 201, 216, 225, 227, 238, 238, 309, 315]}}, "density_of_states": {"bin_width_cm-1": 20, "percent_of_modes": [3, 1, 7, 13, 12, 8, 8, 6, 7, 12, 6, 6, 4, 0, 2, 4], "percent_imaginary": 0.1}, "mean_frequency_cm-1": null, "zero_point_energy_meV_per_atom": null, "vibrational_entropy_J_per_K_mol_atoms": null, "isochoric_heat_capacity_J_per_K_mol_atoms": null}, "ground_state": {"method": "r²SCAN+rVV10", "program": "our DFT code", "energy_above_hull_meV_per_atom": 13, "magnetic_order": "none"}, "notes_on_the_results": {"notes": ["There are imaginary modes at 1 of the 6 wavevectors that were calculated. The lowest calculated mode is 8i cm⁻¹ at q = (1/2, 1/2, 1/2). It has 97% of its kinetic energy on Te. Te moves furthest. So the crystal would probably distort at 0 K, unless zero-point motion prevents it. Heat can make such a structure stable, which harmonic phonons can't show.", "The sums over the modes don't count as values, since they need every mode to be real. With every imaginary mode, which is 0.1% of all, taken as a real one of the same size, the sums over the zone give a mean frequency of 144 cm⁻¹, a zero-point energy of 26.7 meV per atom, and at 298 K an entropy of 39.2 and a heat capacity of 23.7 J/(K·mol of atoms). The lowest gap in the spectrum runs from 269 to 287 cm⁻¹."]}, "run_times": {"this_property": ["Our DFT code, r²SCAN+rVV10 single point, 43 runs: from 22 s (11 atoms, 96 k-points) to 7.5 min (22 atoms, 48 k-points) on 4 vCPUs, summing to 63 min.", "Our DFT code, r²SCAN+rVV10 single point, 47 runs: from 8 s (11 atoms, 96 k-points) to 32 s (22 atoms, 48 k-points) on 16 vCPUs, summing to 17 min.", "Our DFT code, r²SCAN+rVV10 single point (22 atoms, 48 k-points): 3 s on one H100 GPU.", "Our DFT code, r²SCAN DFPT permittivity and Born charges with their ground state (11 atoms, 60 k-points, 6×6×6 k-mesh for the density and further k-points of its own for the field's response): 9.6 min on 4 vCPUs (Intel Xeon Platinum 8259CL).", "phonopy, phonon spectrum and thermal properties from given force constants (11 atoms): 7 s on 4 vCPUs (Intel Xeon).", "phonopy, phonon density of states from given force constants (11 atoms): 3 s on 4 vCPUs (AMD EPYC).", "phonopy, phonon dispersion from given force constants (11 atoms): 1 s on 4 vCPUs (Intel Xeon).", "Together these used 9.4 vCPU-hours and 3 s of an H100."]}}